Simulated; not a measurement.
{"fragment": "CHNCH2CH2N", "formula": "C3H5N2", "face": "NiAl(110)", "about": "Part of a network of reactions for the thermal atomic layer deposition of NiAl on itself. The slab was cut from the crystal at rev-vdW-DF2's lattice (a = 2.881 Å), and is 6.2 Å thick, with its lowest 50% of atoms held and Al and Ni outermost. In rev-vdW-DF2 it had the lowest surface energy of 8 endings of 5 low-index faces that aren't polar, each in its smallest cell, at chemical potentials midway between those of the film's equilibria with its two neighbouring solids. In rev-vdW-DF2's tests of this slab with Cl, CO and an adatom, a finer k-mesh than the energies' moved an energy of adsorption by up to 0.02 eV (1.2%), a wider cell (where the site was the same) by 0.01 eV (1.1%), and more held layers by 0.04 eV (2.9%), where the percentages are of those energies' mean size.", "method": "Plane-wave PAW DFT. rev-vdW-DF2 made the structures and vibrations, from starts that learned potentials proposed, and r²SCAN+rVV10, optB88-vdW and RPBE are single points on those structures. optB88-vdW is close kin to rev-vdW-DF2, so their agreement shows little, and RPBE has no dispersion, so it binds large fragments too weakly. A star marks what is adsorbed. Each fragment is alone in its cell on a clean face, where a film that grows is crowded and rough. Energies are electronic, with no zero-point energy unless they say so. The slab is Al32Ni32, with its lowest 32 atoms held, in a cell of 0.94 nm² by 22.5 Å, with a dipole correction. Its k-mesh is 2×2 shifted for structures and 3×3 for energies, which are extrapolated from a Gaussian smearing of 0.2 eV. Each energy had a search for lower electronic states. rev-vdW-DF2's also tested for a magnet, and the other methods have spin only where it found one. Free molecules and solids were relaxed in rev-vdW-DF2 too, in cells and meshes of their own, and each method has one cutoff for them and the slab. Atoms count as bonded within 1.22 times the sum of their covalent radii plus 0.1 Å, and hollows of different stacking aren't told apart. Wavenumbers are with the slab held still, so by the reduced mass the stretch of a bond to one of its atoms is too low, by up to about half where that atom is much the lighter.", "search": "The learned potential PET-MAD relaxed 112 starts, which were made by docking it at random sites. It then tried 96 changes to the lowest. Another learned potential relaxed 144 more starts. DFT relaxed 5 of the proposed structures.", "known_errors": ["Against 9 binding energies of H, O and small molecules on Ru, Rh and Ir, derived from measurements, the mean absolute error was 0.33 eV (29% of the mean size) in rev-vdW-DF2, 0.49 (43%) in r²SCAN+rVV10, 0.33 (29%) in optB88-vdW and 0.29 (25%) in RPBE. In rev-vdW-DF2, all of them were too strong. RPBE's error is mostly that of NH₃ and two alkanes, which it binds too weakly or not at all. In rev-vdW-DF2, 7 differences between them of over 0.2 eV (0.61 on average) were 25% off, and 100% had the right sign. So rev-vdW-DF2 missed our pass mark (0.2 eV and 25%, with differences under 50% off and 85% right in sign). Trends between faces are barely tested. No measured case had a halogen, a precursor or a large ligand, or was on Mo or a compound.", "A random 75 early fragments were searched again, about three times as hard and from another seed. In rev-vdW-DF2 that found a state over 0.1 eV lower (3% of a mean formation energy) in 6 of them, by at most 0.8 eV. The larger ones among them had had about 50 to 65 starts on PET-MAD, where later ones have 112."], "first_starts_that_became_something_else_on_PET-MAD": {"CHNCH2CN* + 2 H*": 19, "cyclo[CH2CH2NCHN]*": 6, "CHNCH2CHN* + H*": 4, "cyclo[CH2CH2NCNH]*": 2}, "formation_energy_eV": {"reaction": "3 CH4(g) + 2 NH3(g) → CHNCH2CH2N* + 6.5 H2(g)", "rev-vdW-DF2": 3.44, "r²SCAN+rVV10": 3.85, "optB88-vdW": 3.26, "RPBE": 5.42, "range": "2.16 eV, 54% of their mean size (0.59 eV without RPBE)", "signs": "agree"}, "in_rev-vdW-DF2": {"bonded": "C to 1 Al and 1 Ni; N to 1 Al and 1 Ni; N to 2 Al and 1 Ni", "bonds_to_the_slab_Å": {"C1–Al(s)": [2.0], "C1–Ni(s)": [2.08], "N3–Al(s)": [1.96], "N3–Ni(s)": [2.11], "N10–Al(s)": [1.86, 1.95], "N10–Ni(s)": [1.94]}, "own_bonds_Å": {"C1–N3": 1.35, "N3–C4": 1.48, "C4–C7": 1.54, "C7–N10": 1.46}, "bader_charge_e": -2.45, "bader_charges_e": {"C1": -0.2, "N3": -1.32, "C4": 0.3, "C7": 0.35, "N10": -1.65}, "work_function_eV": {"clean": 4.89, "with_it": 4.04}, "d_band_centre_of_the_bonded_atoms_when_clean_eV": -1.53, "largest_move_of_a_slab_atom_Å": 0.22, "wavenumbers_cm-1": "140 184 218 279 337 344 370 388 514 598 657 801 821 915 988 1037 1066 1176 1193 1228 1291 1303 1314 1418 1431 2891 2915 2938 2970 2976", "poses_and_their_eV_above_it_on_the_structures_mesh": [["C to 1 Al and 1 Ni; N to 1 Al and 1 Ni; N to 2 Al and 1 Ni", 0.0], ["C to 1 Al and 1 Ni; N to 1 Al and 1 Ni; N to 2 Al and 1 Ni", 0.04], ["C to 1 Ni; N to 1 Al; N to 2 Al and 2 Ni", 0.31], ["C to 1 Al and 1 Ni; N to 1 Al and 1 Ni; N to 1 Al and 2 Ni", 0.42], ["C to 2 Ni; N to 1 Al and 1 Ni; N to 2 Al and 2 Ni", 0.47]], "structure_Å": "C1 0.00 0.00 1.56; H2 0.69 0.13 2.41; N3 -0.81 -1.09 1.57; C4 -0.81 -2.09 2.65; H5 -0.80 -1.57 3.62; H6 0.10 -2.72 2.59; C7 -2.09 -2.94 2.49; H8 -2.92 -2.45 3.04; H9 -1.94 -3.93 2.94; N10 -2.44 -3.03 1.08; Al(s) -0.46 1.23 0.05; Ni(s) 0.55 -1.22 -0.04; Al(s) -2.15 -1.33 0.16; Al(s) -3.86 -3.66 0.06; Ni(s) -1.20 -3.83 -0.18"}, "run_times": ["a search for a fragment's poses with the learned potential PET-MAD (74 atoms): 429 s on 16 vCPUs (AMD EPYC).", "relaxations with a learned potential, and not DFT (74 atoms): 40 s on one shared H100.", "rev-vdW-DF2 relaxation of a slab, 6 runs (64 to 74 atoms): 23 to 156 s each on 16 vCPUs (AMD EPYC, Intel Xeon).", "rev-vdW-DF2 single point on a slab, with a search for lower electronic states, 3 runs (64 to 74 atoms): 11 to 437 s each on 16 vCPUs (AMD EPYC, Intel Xeon).", "r²SCAN+rVV10 single point on a slab, with a search for lower electronic states, 2 runs (64 to 74 atoms): 71 to 86 s each on 16 vCPUs (AMD EPYC).", "optB88-vdW single point on a slab, with a search for lower electronic states, 2 runs (64 to 74 atoms): 18 to 49 s each on 16 vCPUs (AMD EPYC, Intel Xeon).", "RPBE single point on a slab, with a search for lower electronic states, 2 runs (64 to 74 atoms): 17 to 85 s each on 16 vCPUs (AMD EPYC, Intel Xeon).", "rev-vdW-DF2 force constants of an adsorbate by finite differences in the DFT code, 2 runs (74 atoms): 227 to 247 s each on 16 vCPUs (AMD EPYC)."]}